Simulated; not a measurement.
{"formula": "Sr4N2HBr", "space_group": "R-3m", "property": "effective masses", "method": {"name": "r²SCAN without spin–orbit coupling or phonons, as the bare bands' conductivity masses, averaged over each edge's carriers at 300 K", "program": "The DFT code and BoltzTraP2 26.3.1", "known_error": "We have no test on bands as narrow as its holes', whose masses depend strongly on the functional, and whose real carriers often hop as small polarons, while in our tests the electrons' masses of 12 semiconductors were 8% off HSE06's."}, "notes": ["A carrier's mass is the harmonic mean over directions.", "The distance to the next band is the least at one k-point, among the states within 0.1 eV of the edge.", "Values are capped at 50 mₑ. A heavier mass is only rough, and the interpolation's noise can make it far too light.", "Coordinates of k are in the reciprocal axes of the conventional cell.", "The remaining notes are on the crystal's structure and ground state.", "The gap in r²SCAN is typically 20 to 30% too narrow, by our tests."], "values": {"electron_mass_mₑ": 0.86, "electron_masses_by_direction_mₑ": {"in the ab plane": 0.75, "along c": 1.2}, "electron_density_of_states_mass_mₑ": 2.2, "effective_density_of_conduction_states_at_300_K_per_cm3": 8e+19, "conduction_bottom_at": "zone-boundary point k = (0.5, 0, 0.5)", "distance_to_the_next_conduction_band_eV": 0.13, "hole_mass_mₑ": 17, "hole_masses_by_direction_mₑ": {"in the ab plane": 12, "along c": "over 50"}, "hole_density_of_states_mass_mₑ": 28, "effective_density_of_valence_states_at_300_K_per_cm3": 3.8e+21, "valence_top_at": "zone-boundary point k = (0.5, 0, 0.5)", "distance_to_the_next_valence_band_eV": 0.0}, "structure": {"cell": {"a": 3.873, "c": 40.898}, "sites": [["Sr", "6c", 0, 0, 0.1091], ["Sr", "6c", 0, 0, 0.3768], ["N", "6c", 0, 0, 0.257], ["H", "3a", 0, 0, 0], ["Br", "3b", 0, 0, 0.5]], "relaxed_in": "r²SCAN", "starting_structure": "a calculated one, made by putting other elements into a structure from the Materials Project or the Crystallography Open Database and relaxing it with the learned potential PET-OMat"}, "ground_state": {"method": "r²SCAN", "program": "dft", "energy_above_hull_meV_per_atom": 4, "magnetic_order": "none"}, "notes_on_the_results": {"notes": ["Holes, whose edge lies at the zone-boundary point k = (0.5, 0, 0.5): 12.0 mₑ in the ab plane and 97 along c, with a harmonic mean of 16.9. Their density-of-states mass, with all bands and valleys, is 28.2 mₑ. At the edge's own wavevector, the next band lies 0.03 eV lower. Among the states within 0.1 eV of the edge, that vertical distance falls to zero."]}, "run_times": {"this_property": ["r²SCAN single point with band energies (8 atoms, 64 k-points, bands at 33 k-points): 9 s on 4 vCPUs (Intel Xeon).", "r²SCAN single point with band energies, 5 runs (8 atoms, 64 k-points): from 3 s (bands at 203 k-points) to 12 s (bands at 320 k-points) on 16 vCPUs, summing to 34 s.", "BoltzTraP2, band interpolation and Boltzmann transport (8 atoms, 7 bands, 678 irreducible k-points): 22 s on 4 vCPUs (AMD EPYC).", "Together these used 11 vCPU-minutes."]}}